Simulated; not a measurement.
{"formula": "NaBaZrF7", "space_group": "Pnma", "property": "spin–orbit splittings at the band edges", "method": {"name": "r²SCAN with spin–orbit coupling", "program": "dft", "known_error": "In our tests on 11 semiconductors with no atom heavier than tellurium, r²SCAN's split-off energies were typically 5% under the measured ones (in Carrier and Wei, arXiv:cond-mat/0403409), while its gaps are usually too narrow, and its spin splittings have had only one test against measurement (Sakano et al., arXiv:1205.3005)."}, "notes": ["The bands, and so the gap, were made self-consistent with spin–orbit coupling, with no atom moved.", "The crystal has an inversion, which with time reversal keeps every level twofold, so no band's spins are split.", "Coordinates of k are in the reciprocal axes of the conventional cell.", "The remaining notes are on the crystal's structure and ground state.", "The gap of a halide in r²SCAN is typically 25 to 35% too narrow, by our tests."], "structure": {"cell": {"a": 9.064, "b": 5.539, "c": 11.132}, "sites": [["Na", "4c", 0.136, 0.25, 0.0543], ["Ba", "4c", 0.0278, 0.25, 0.6728], ["Zr", "4c", 0.2517, 0.25, 0.3596], ["F", "4c", 0.0203, 0.25, 0.3293], ["F", "8d", 0.0745, 0.5176, 0.8879], ["F", "8d", 0.1703, 0.0088, 0.4839], ["F", "8d", 0.2222, 0.0033, 0.2235]], "relaxed_in": "r²SCAN", "starting_structure": "a measured one from the Crystallography Open Database"}, "values": {"r²SCAN_gap_without_the_coupling_eV": 7.0, "r²SCAN_gap_with_the_coupling_eV": 6.99, "valence_top_at": "near k = (0, 0.42, 0)", "conduction_bottom_at": "near k = (0.33, 0, 0)", "valence_spin_splitting_meV": 0, "valence_spin_splitting_coefficient_α_eV_Å": 0, "conduction_spin_splitting_meV": 0, "conduction_spin_splitting_coefficient_α_eV_Å": 0}, "ground_state": {"method": "r²SCAN", "program": "dft", "energy_above_hull_meV_per_atom": 0, "magnetic_order": "none"}, "notes_on_the_results": {"notes": ["Without the coupling, neither edge is a threefold level that lies clear of the other bands, so no split-off energy is given."]}, "run_times": {"this_property": ["r²SCAN+SOC single point with band energies (40 atoms, 16 k-points, with a search for the band edges over many further k-points): 60 s on 16 vCPUs (AMD EPYC)."]}}